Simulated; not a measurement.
{"formula": "C24H16F4N2O4", "space_group": "P-1", "property": "spin–orbit splittings at the band edges", "method": {"name": "r²SCAN with spin–orbit coupling", "program": "dft", "known_error": "In our tests on 11 semiconductors with no atom heavier than tellurium, r²SCAN's split-off energies were typically 5% under the measured ones (in Carrier and Wei, arXiv:cond-mat/0403409), while its gaps are usually too narrow, and its spin splittings have had only one test against measurement (Sakano et al., arXiv:1205.3005)."}, "notes": ["The bands, and so the gap, were made self-consistent with spin–orbit coupling, with no atom moved.", "The crystal has an inversion, which with time reversal keeps every level twofold, so no band's spins are split.", "Coordinates of k are in the reciprocal axes of the conventional cell.", "The remaining notes are on the crystal's structure and ground state.", "In a crystal of molecules, the gap in r²SCAN+rVV10 was typically 35 to 45% narrower than by G₀W₀ in our tests."], "structure": {"cell": {"a": 6.794, "b": 6.766, "c": 10.874, "alpha": 91.38, "beta": 89, "gamma": 71.94}, "sites": [["C", "2i", 0.006, 0.4714, 0.3212], ["C", "2i", 0.01, 0.2964, 0.3862], ["C", "2i", 0.1787, 0.1925, 0.4538], ["C", "2i", 0.1774, 0.5432, 0.3187], ["C", "2i", 0.183, 0.7264, 0.2461], ["C", "2i", 0.2562, 0.2016, 0.0682], ["C", "2i", 0.2915, 0.3687, 0.0115], ["C", "2i", 0.3492, 0.265, 0.4544], ["C", "2i", 0.3486, 0.4361, 0.3867], ["C", "2i", 0.3782, 0.7233, 0.8961], ["C", "2i", 0.4264, 0.8859, 0.8418], ["C", "2i", 0.4782, 0.4111, 0.0291], ["H", "2i", 0.1154, 0.1617, 0.0533], ["H", "2i", 0.1737, 0.0592, 0.5055], ["H", "2i", 0.1737, 0.4608, 0.9529], ["H", "2i", 0.2293, 0.7041, 0.8784], ["H", "2i", 0.3157, 0.9928, 0.7846], ["H", "2i", 0.3553, 0.9054, 0.2107], ["H", "2i", 0.4815, 0.1891, 0.5092], ["H", "2i", 0.4824, 0.4902, 0.3844], ["O", "2i", 0.0488, 0.8131, 0.1744], ["O", "2i", 0.349, 0.7807, 0.2673], ["N", "2i", 0.3937, 0.0775, 0.1414], ["F", "2i", 0.1584, 0.7684, 0.6161], ["F", "2i", 0.1684, 0.4323, 0.7362]], "relaxed_in": "r²SCAN+rVV10", "starting_structure": "a measured one from the Crystallography Open Database"}, "values": {"r²SCAN_gap_without_the_coupling_eV": 3.24, "r²SCAN_gap_with_the_coupling_eV": 3.24, "valence_top_at": "zone-boundary point k = (0, 0.5, 0)", "conduction_bottom_at": "near k = (0.46, 0.48, 0.42)", "valence_spin_splitting_meV": 0, "valence_spin_splitting_coefficient_α_eV_Å": 0, "conduction_spin_splitting_meV": 0, "conduction_spin_splitting_coefficient_α_eV_Å": 0}, "ground_state": {"method": "r²SCAN+rVV10", "program": "dft", "energy_above_hull_meV_per_atom": 288, "magnetic_order": "none"}, "notes_on_the_results": {"notes": ["Without the coupling, neither edge is a threefold level that lies clear of the other bands, so no split-off energy is given.", "The remaining notes are on the crystal's structure and ground state.", "Its volume ends 7% smaller than in the measured structure from which it began. The calculation leaves out thermal and zero-point expansion."]}, "run_times": {"this_property": ["r²SCAN single point, 2 runs (50 atoms): 9 s (24 k-points) and 35 s (90 k-points) on 16 vCPUs (Intel Xeon).", "r²SCAN single point with band energies, 2 runs (50 atoms, 24 k-points): 8 s (bands at 52 k-points) and 23 s (bands at 87 k-points) on 16 vCPUs.", "r²SCAN+SOC single point with band energies (50 atoms, 24 k-points, with a search for the band edges over many further k-points): 13 s on 16 vCPUs (AMD EPYC).", "Together these used 23 vCPU-minutes."]}}